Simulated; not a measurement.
{"formula": "CaNb2O3(PO4)2", "space_group": "C2/c", "property": "effective masses", "method": {"name": "r²SCAN without spin–orbit coupling or phonons, as the bare bands' conductivity masses, averaged over each edge's carriers at 300 K", "program": "The DFT code and BoltzTraP2 26.3.1", "known_error": "We have no test on bands as narrow as its holes', whose masses depend strongly on the functional, and whose real carriers often hop as small polarons, while in our tests the electrons' masses of 12 semiconductors were 8% off HSE06's."}, "notes": ["A carrier's mass is the harmonic mean over directions.", "The distance to the next band is the least at one k-point, among the states within 0.1 eV of the edge.", "Coordinates of k are in the reciprocal axes of the conventional cell.", "The remaining notes are on the crystal's structure and ground state.", "In a wide-gap oxide of Ti, V, Nb, Ta, Mo or W, the gap in r²SCAN is typically 0 to 15% below the measured edge of absorption, by our tests."], "structure": {"cell": {"a": 14.952, "b": 10.811, "c": 5.231, "beta": 93.72}, "sites": [["Ca", "4e", 0, 0.106, 0.25], ["Nb", "8f", 0.1246, 0.3804, 0.2377], ["P", "8f", 0.1476, 0.1671, 0.7452], ["O", "4e", 0, 0.3327, 0.25], ["O", "8f", 0.0842, 0.0689, 0.6342], ["O", "8f", 0.1117, 0.4751, 0.9267], ["O", "8f", 0.1191, 0.2141, 0.006], ["O", "8f", 0.1495, 0.2752, 0.5526], ["O", "8f", 0.2439, 0.1155, 0.7862]], "relaxed_in": "r²SCAN", "starting_structure": "a calculated one from the Materials Project"}, "values": {"electron_mass_mₑ": 1.9, "electron_masses_by_direction_mₑ": {"at 2° from c": 0.67, "at 2° from the normal to the bc plane": 30, "along b": 31}, "electron_density_of_states_mass_mₑ": 5.2, "effective_density_of_conduction_states_at_300_K_per_cm3": 3e+20, "conduction_bottom_at": "zone-boundary point k = (1, 0, 0)", "distance_to_the_next_conduction_band_eV": 0.0, "hole_mass_mₑ": 5.1, "hole_masses_by_direction_mₑ": {"at 42° from a": 3.0, "at 42° from the normal to the ab plane": 6.0, "along b": 11}, "hole_density_of_states_mass_mₑ": 4.7, "effective_density_of_valence_states_at_300_K_per_cm3": 2.5e+20, "valence_top_at": "Γ", "distance_to_the_next_valence_band_eV": 0.04}, "ground_state": {"method": "r²SCAN", "program": "dft", "energy_above_hull_meV_per_atom": 0, "magnetic_order": "none"}, "run_times": {"this_property": ["r²SCAN single point with band energies, 5 runs (32 atoms, 30 k-points): from 11 s (bands at 39 k-points) to 53 s (bands at 320 k-points) on 16 vCPUs, summing to 2.9 min.", "BoltzTraP2, band interpolation and Boltzmann transport (32 atoms, 13 bands, 529 irreducible k-points): 7 s on 4 vCPUs (AMD EPYC).", "Together these used 46 vCPU-minutes."]}}